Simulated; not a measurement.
{"material": "amorphous SiO₂/largely crystalline HfO₂ with an oxide layer of 50% B and 50% Y", "family": "dipole layers between amorphous silica and largely crystalline hafnia", "design": {"dopant": "B", "codopant": "Y", "share": 50}, "added_cations_1e14_per_cm2": {"B": 3.63, "Y": 3.63}, "method": "Learned potentials made this structure. NEP89 quenched the two films, and PET-MAD relaxed them, and then, with every mass set to 25 u, melted the middle of the stack at 5000 K, held it at 3200 K for 4.5 ps, cooled it to 1400 K in 9 ps and then to 100 K, and relaxed it. r²SCAN at 500 eV (PAW, Γ point, dipole correction) then relaxed it for up to 12 steps, towards 0.12 eV/Å. Atoms tagged 0 stayed where the potentials put them, and those tagged 2 moved as one body. The undoped stacks' and crystalline oxides' values were calculated beforehand in the DFT code, with the same PAW files. A threshold shift is the vacuum step of a blank, which is the same stack with a layer of HfO₂, less this stack's.", "check_against_measurements": "This method missed its check: for six elements, differences between mean shifts were 0.32 V off, where 0.25 was allowed and predicting no change gives 0.44. That supports a large change's direction, and not its size. The other quantities are unchecked. No measured shift was compared for B. Measured with Y alone, in other stacks: −0.14 V for 0.1 nm of its oxide, and −0.22 V for 0.7 nm (Zheng et al., IEEE Transactions on Electron Devices, 2022).", "limits": "There is no silicon channel, gate metal or fixed charge, and the layer was put at the interface by hand. The potentials have no explicit long-range electrostatics. PET-MAD's energies favour large dipoles more than r²SCAN's do, so it probably exaggerates differences between layers. The slab's free faces can set its gap. The melt's height is fixed by an assumed volume for each oxide, which the added thickness mostly repeats.", "note": "This is one small glass. Its step scatters from glass to glass by 0.6 to 1.2 V, depending on the layer, so only the mean of many is a prediction. A state's shares are as the DFT code divides it among the atoms, and another division would give other shares.", "zero_of_the_shifts": "The blank only adds HfO₂ to HfO₂, which should shift nothing, yet its vacuum step lies 0.26 ± 0.05 V from that of the stack with no layer, for an unknown cause. So the zero of these shifts is unsure by about that much, and those from the blank were mostly more negative than the measured ones. This layer's mean shift is negative from the blank and positive from the stack with no layer, so the calculation doesn't show which way it moves a threshold.", "threshold_shift_of_all_cells_V": {"mean": -0.194, "standard_error": 0.08, "cells": 128, "mean_from_the_stack_with_no_layer": 0.071}, "r2SCAN": {"vacuum_step_hafnia_less_silica_eV": -1.672, "slab_gap_eV": 4.103, "highest_filled_state_shares": {"O": 0.94, "Si": 0.03, "Hf": 0.0, "B": 0.01, "Y": 0.01}, "lowest_empty_state_shares": {"O": 0.37, "Si": 0.0, "Hf": 0.62, "B": 0.0, "Y": 0.0}, "threshold_shift_V": 1.218, "largest_force_left_eV_per_angstrom": 0.067, "dopants": {"B": {"effective_coordination_number": 2.95, "oxygen_bond_angstrom": 1.374, "share_of_its_oxygens_on_Si": 0.42, "share_of_its_oxygens_on_Hf": 0.58}, "Y": {"effective_coordination_number": 5.33, "oxygen_bond_angstrom": 2.295, "share_of_its_oxygens_on_Si": 0.3, "share_of_its_oxygens_on_Hf": 0.75}}, "Si_O_Si_bridges": 41, "oxygens_on_one_Si": 14, "O_O_bonds": 0}, "structure_from_the_learned_potentials": {"cell_angstrom": [10.5, 10.5, 29.0], "elements": "O O Si Si Si O O O Si O O Si O O Si O Si O Si Si O O O O O Si O Si O O O O Si O Si Si O O Si O O O O Si O O O O O O Si O O Si O O O O O O Si O Si O Si Si O O O Si Si O O O O O O O Hf O O Hf O Hf O Hf Hf O Hf O Hf Hf O O Hf O O O Hf O O O O O O Hf O O Hf O O Hf O O Hf O Hf O Hf O Hf Hf Hf O Hf O Hf O O O Hf O O O O O O O O O Hf O O Hf O O O B O O Y O B O Y B Y O O B O Y O O", "tags": "11100011100110011011101000011110000000100010011110101111001111101011100022111121112122111221121122212221122111211111211112212211121212112211111211111111111111111111", "positions_angstrom": [[8.155, 1.657, 12.601], [3.056, 9.381, 9.255], [1.318, 6.843, 10.914], [5.177, 0.056, 6.822], [10.236, 8.836, 7.208], [8.065, 0.122, 8.521], [2.014, 1.591, 14.613], [5.152, 8.245, 10.362], [10.266, 0.209, 16.603], [1.141, 4.42, 7.601], [4.697, 5.555, 5.641], [1.165, 4.852, 13.452], [5.552, 8.708, 12.944], [2.021, 5.082, 5.237], [1.091, 3.98, 6.035], [2.884, 7.25, 10.954], [4.104, 9.434, 13.243], [6.965, 6.523, 6.785], [0.094, 9.62, 10.313], [4.912, 4.837, 9.493], [1.046, 6.207, 9.443], [5.476, 10.496, 8.385], [8.161, 6.75, 9.213], [4.266, 1.364, 6.423], [8.49, 2.088, 6.792], [3.159, 6.142, 5.767], [2.283, 10.496, 5.451], [6.717, 0.304, 9.406], [1.085, 5.822, 12.144], [1.241, 0.278, 10.302], [5.91, 5.882, 10.198], [9.384, 10.019, 6.412], [2.674, 8.983, 5.965], [4.204, 9.258, 6.542], [2.622, 1.268, 6.435], [8.585, 3.684, 6.448], [8.774, 4.814, 7.629], [2.877, 6.382, 7.354], [2.589, 0.444, 9.439], [6.706, 0.15, 6.216], [2.934, 7.616, 5.083], [1.292, 8.655, 6.796], [10.242, 4.366, 13.909], [8.154, 0.487, 6.943], [1.854, 2.555, 5.856], [9.53, 10.334, 11.298], [3.298, 4.961, 9.331], [4.464, 0.212, 14.175], [4.908, 3.681, 10.591], [9.471, 7.399, 7.015], [5.03, 2.113, 10.721], [7.084, 4.106, 5.858], [7.407, 7.509, 11.606], [9.477, 0.777, 12.622], [6.376, 1.804, 9.852], [2.248, 6.927, 18.032], [10.009, 3.853, 5.602], [5.543, 4.683, 8.005], [2.915, 8.752, 14.15], [0.472, 8.213, 11.064], [6.27, 8.628, 11.462], [5.263, 1.754, 12.25], [3.616, 8.615, 10.547], [2.164, 1.002, 7.995], [7.46, 6.198, 10.579], [2.068, 5.464, 8.418], [9.38, 10.29, 13.954], [3.69, 1.401, 10.116], [2.367, 3.453, 18.086], [8.352, 6.4, 7.647], [6.032, 5.204, 6.531], [10.206, 9.215, 8.788], [9.42, 3.309, 22.272], [1.915, 10.17, 21.654], [10.083, 1.749, 20.388], [9.965, 1.789, 16.345], [3.788, 1.466, 16.726], [2.442, 5.082, 20.017], [3.357, 8.57, 22.102], [10.215, 7.532, 17.148], [6.631, 5.969, 14.973], [6.488, 7.645, 19.705], [9.999, 8.653, 23.917], [5.877, 3.637, 20.871], [1.945, 1.575, 23.578], [3.126, 1.533, 21.916], [3.542, 1.855, 18.647], [4.965, 5.562, 20.862], [6.518, 1.859, 13.752], [4.174, 3.352, 22.068], [8.732, 1.39, 22.068], [0.668, 0.076, 19.989], [10.076, 0.005, 18.212], [6.856, 4.726, 22.813], [5.945, 10.468, 21.027], [4.293, 5.123, 16.575], [9.811, 7.003, 22.031], [7.258, 7.716, 23.843], [5.982, 6.59, 22.892], [8.986, 5.588, 16.524], [9.926, 10.144, 21.777], [1.55, 3.525, 21.779], [2.026, 8.621, 23.732], [6.94, 1.9, 21.233], [2.444, 10.44, 18.61], [0.672, 6.896, 23.492], [1.769, 6.785, 21.793], [1.096, 9.969, 16.061], [8.454, 4.956, 18.454], [8.39, 6.877, 19.102], [1.938, 5.0, 23.801], [8.908, 8.67, 18.273], [10.016, 3.394, 18.132], [4.895, 3.507, 19.029], [3.043, 0.046, 15.564], [3.821, 8.78, 16.506], [8.765, 5.213, 22.033], [4.847, 7.065, 18.548], [0.895, 3.484, 19.698], [7.522, 3.538, 14.356], [1.136, 6.865, 19.773], [3.069, 5.146, 22.093], [0.557, 3.358, 23.473], [7.71, 4.373, 20.289], [8.428, 8.513, 22.438], [9.941, 1.393, 23.76], [3.562, 8.765, 18.507], [10.312, 5.224, 19.967], [8.004, 3.137, 17.083], [7.425, 10.306, 22.436], [3.953, 5.237, 18.574], [9.962, 5.184, 23.813], [7.034, 8.356, 17.636], [5.442, 8.361, 21.655], [7.435, 6.873, 21.443], [2.835, 8.126, 20.247], [3.987, 6.736, 23.154], [4.353, 10.494, 22.34], [2.08, 1.792, 20.121], [7.733, 9.236, 20.119], [6.486, 4.225, 15.938], [4.624, 1.404, 20.312], [0.116, 8.57, 19.686], [0.733, 10.243, 23.366], [8.919, 9.838, 16.185], [10.054, 6.982, 14.881], [0.384, 1.619, 12.808], [8.413, 10.29, 14.923], [5.228, 9.485, 19.35], [6.837, 9.985, 10.8], [5.691, 7.236, 16.415], [5.157, 3.009, 15.026], [9.676, 6.678, 16.151], [2.074, 5.508, 14.672], [8.463, 5.4, 13.586], [1.398, 2.158, 13.516], [1.632, 7.52, 15.611], [6.598, 5.333, 17.749], [8.208, 5.125, 11.465], [9.31, 2.73, 17.136], [2.002, 3.412, 13.228], [3.13, 3.523, 15.471], [7.176, 0.272, 14.835], [3.48, 9.686, 11.776]]}, "structure_after_r2SCAN": {"cell_angstrom": [10.5, 10.5, 29.0], "elements": "O O Si Si Si O O O Si O O Si O O Si O Si O Si Si O O O O O Si O Si O O O O Si O Si Si O O Si O O O O Si O O O O O O Si O O Si O O O O O O Si O Si O Si Si O O O Si Si O O O O O O O Hf O O Hf O Hf O Hf Hf O Hf O Hf Hf O O Hf O O O Hf O O O O O O Hf O O Hf O O Hf O O Hf O Hf O Hf O Hf Hf Hf O Hf O Hf O O O Hf O O O O O O O O O Hf O O Hf O O O B O O Y O B O Y B Y O O B O Y O O", "tags": "11100011100110011011101000011110000000100010011110101111001111101011100022111121112122111221121122212221122111211111211112212211121212112211111211111111111111111111", "positions_angstrom": [[8.055, 1.66, 12.556], [3.014, 9.377, 9.224], [1.284, 6.86, 10.89], [5.177, 0.056, 6.822], [10.236, 8.836, 7.208], [8.065, 0.122, 8.521], [1.907, 1.603, 14.554], [5.119, 8.256, 10.328], [10.145, 0.22, 16.541], [1.141, 4.42, 7.601], [4.697, 5.555, 5.641], [1.062, 4.874, 13.416], [5.465, 8.708, 12.915], [2.021, 5.082, 5.237], [1.091, 3.98, 6.035], [2.856, 7.243, 10.933], [4.011, 9.429, 13.198], [6.965, 6.523, 6.785], [0.072, 9.639, 10.305], [4.9, 4.841, 9.482], [1.031, 6.218, 9.422], [5.476, 10.496, 8.385], [8.14, 6.762, 9.209], [4.266, 1.364, 6.423], [8.49, 2.088, 6.792], [3.159, 6.142, 5.767], [2.283, 10.496, 5.451], [6.714, 0.304, 9.4], [1.014, 5.846, 12.115], [1.219, 0.297, 10.303], [5.87, 5.904, 10.194], [9.384, 10.019, 6.412], [2.674, 8.983, 5.965], [4.204, 9.258, 6.542], [2.622, 1.268, 6.435], [8.585, 3.684, 6.448], [8.774, 4.814, 7.629], [2.877, 6.382, 7.354], [2.566, 0.443, 9.435], [6.706, 0.15, 6.216], [2.934, 7.616, 5.083], [1.292, 8.655, 6.796], [10.143, 4.376, 13.867], [8.154, 0.487, 6.943], [1.854, 2.555, 5.856], [9.48, 10.346, 11.265], [3.285, 4.95, 9.331], [4.356, 0.215, 14.124], [4.909, 3.683, 10.576], [9.471, 7.399, 7.015], [5.012, 2.112, 10.687], [7.084, 4.106, 5.858], [7.349, 7.507, 11.606], [9.389, 0.802, 12.572], [6.372, 1.805, 9.843], [2.125, 6.969, 17.937], [10.009, 3.853, 5.602], [5.543, 4.683, 8.005], [2.804, 8.751, 14.081], [0.46, 8.24, 11.063], [6.218, 8.632, 11.446], [5.197, 1.74, 12.218], [3.58, 8.606, 10.508], [2.164, 1.002, 7.995], [7.422, 6.207, 10.562], [2.068, 5.464, 8.418], [9.29, 10.322, 13.912], [3.677, 1.402, 10.085], [2.273, 3.465, 17.997], [8.352, 6.4, 7.647], [6.032, 5.204, 6.531], [10.206, 9.215, 8.788], [9.324, 3.313, 22.194], [1.818, 10.174, 21.575], [9.994, 1.754, 20.308], [9.836, 1.796, 16.282], [3.675, 1.463, 16.669], [2.353, 5.099, 19.931], [3.26, 8.574, 22.023], [10.082, 7.536, 17.069], [6.501, 5.992, 14.913], [6.366, 7.64, 19.635], [9.902, 8.657, 23.838], [5.785, 3.64, 20.808], [1.848, 1.579, 23.5], [3.029, 1.537, 21.837], [3.448, 1.874, 18.58], [4.887, 5.581, 20.8], [6.433, 1.877, 13.716], [4.078, 3.356, 21.989], [8.635, 1.394, 21.989], [0.57, 0.076, 19.906], [9.959, 0.015, 18.149], [6.759, 4.73, 22.734], [5.848, 10.471, 20.947], [4.195, 5.141, 16.498], [9.715, 7.007, 21.952], [7.161, 7.72, 23.765], [5.886, 6.594, 22.813], [8.838, 5.6, 16.441], [9.829, 10.149, 21.698], [1.453, 3.529, 21.7], [1.929, 8.625, 23.653], [6.841, 1.905, 21.154], [2.327, 10.445, 18.561], [0.575, 6.9, 23.413], [1.672, 6.789, 21.715], [0.975, 9.98, 16.002], [8.333, 4.97, 18.384], [8.285, 6.881, 19.039], [1.841, 5.004, 23.723], [8.782, 8.675, 18.207], [9.913, 3.42, 18.049], [4.795, 3.513, 18.967], [2.925, 0.064, 15.491], [3.709, 8.799, 16.437], [8.668, 5.217, 21.954], [4.728, 7.076, 18.47], [0.796, 3.498, 19.61], [7.423, 3.567, 14.313], [1.038, 6.878, 19.699], [2.972, 5.15, 22.014], [0.46, 3.362, 23.394], [7.602, 4.381, 20.206], [8.331, 8.517, 22.36], [9.844, 1.397, 23.681], [3.447, 8.777, 18.432], [10.215, 5.233, 19.912], [7.881, 3.132, 17.034], [7.328, 10.31, 22.357], [3.87, 5.241, 18.489], [9.865, 5.188, 23.734], [6.914, 8.346, 17.582], [5.345, 8.365, 21.576], [7.338, 6.88, 21.368], [2.741, 8.123, 20.175], [3.89, 6.74, 23.075], [4.256, 10.498, 22.261], [1.988, 1.823, 20.042], [7.622, 9.239, 20.046], [6.374, 4.251, 15.874], [4.528, 1.405, 20.238], [0.014, 8.573, 19.614], [0.636, 10.247, 23.287], [8.797, 9.851, 16.129], [9.916, 6.997, 14.803], [0.278, 1.662, 12.759], [8.31, 10.304, 14.863], [5.114, 9.485, 19.278], [6.811, 9.981, 10.797], [5.559, 7.265, 16.33], [5.054, 3.014, 14.982], [9.539, 6.688, 16.072], [1.953, 5.528, 14.65], [8.365, 5.433, 13.55], [1.295, 2.186, 13.465], [1.512, 7.535, 15.568], [6.47, 5.34, 17.704], [8.171, 5.129, 11.438], [9.189, 2.74, 17.075], [1.908, 3.439, 13.196], [3.024, 3.54, 15.425], [7.067, 0.27, 14.776], [3.418, 9.685, 11.725]]}, "run_times": ["melt and quench of 2 cells with the learned potential PET-MAD, 64 runs (164 atoms): 2,114 to 5,485 s each on 4 vCPUs (AMD EPYC, Intel Xeon).", "r²SCAN relaxation, 128 runs (164 atoms): 118 to 1,173 s each on 16 vCPUs (AMD EPYC, Intel Xeon).", "HSE06 single point, 4 runs (164 atoms): 602 to 1,145 s each on 16 vCPUs (Intel Xeon)."]}